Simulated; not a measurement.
{"title": "A matched pair for the selective deposition of HfO₂: Hf(MeCp)₂Me(OMe), with no inhibitor, on oxidised Cu and on SiO₂", "precursor": "Hf(MeCp)₂Me(OMe) [methoxo(methyl)bis(methylcyclopentadienyl)hafnium]", "series": ["Selective deposition: Hf(MeCp)₂Me(OMe) [methoxo(methyl)bis(methylcyclopentadienyl)hafnium], with no inhibitor, on two surfaces. The first is each member in turn, and the second is amorphous SiO₂ with 4.1 OH per nm²", "Selective deposition: each precursor, with no inhibitor, on two surfaces. The first is Cu₂O(100) with 5.6 bridging OH per nm² (a model of copper's native oxide), and the second is amorphous SiO₂ with 4.1 OH per nm²"], "method": "Plane-wave PAW DFT, on periodic slabs. Learned potentials quenched any glass and proposed the poses and paths, and r²SCAN+rVV10 refined the lowest, so it gives the structures, bond lengths and charges. The other functionals' energies are single points on those structures, with hybrids only where the slab has a gap. A lower pose or path may exist, and only a few sorts of first reaction were searched.", "known_errors": "Such calculations failed our test of whether they predict a measured selectivity. A kinetic rule, which we fixed beforehand, turned their energies into a call of growth on one surface, on the other, or with no selectivity. It was right for 22 of 50 published cases (44%), where always saying “no selectivity” is right for 25. Of the 25 selective cases it got 6 and had 3 backwards, and it called 9 of the other 25 selective. Where all the functionals agreed it was right for 19 of 38. On 24 further cases it got 11, as does that same guess. This tests the slabs, the energies and that rule together, and says nothing of any one energy's accuracy. The simpler comparisons of rates that are given here weren't tested themselves, and neither they nor the methods' agreement should be read as a forecast of whether or where a film grows. Each surface is one small, ideal patch, which is taken to stay as it is. A rate is that of the most reactive site that was found, however scarce, so a face with few such sites can seem as reactive as one with many. Steps, grain boundaries, dirt, later reactions, the precursor's decomposition in the gas and the growth of nuclei are left out, so a ratio of first steps' rates isn't a film's selectivity. This method's transition states missed our check against measurements: r²SCAN+rVV10 put 18 of 19, mostly of small molecules on silicon and metals, lower against the gas than experiments do, and was off by 0.38 eV on average (76% of their mean size, or 3.7 decades in a rate at 250 °C), and rev-vdW-DF2 by 0.30 eV (59%). A second check judged r²SCAN+rVV10's mean errors by pass marks that we fixed beforehand. Its measurements are mostly of small molecules, and its desorptions mostly of weakly bound ones, near 200 K. The 55 free-energy barriers to desorption from metals were 22% off, mostly too high, which passes, but is no better than guessing one value for all (rev-vdW-DF2 was 30% off, mostly too low, and misses). Without Au and Ag r²SCAN+rVV10's error is 32%, which would miss. The 31 on bare oxides and graphite were 18% off, which passes (rev-vdW-DF2 was 29% off, and misses). The 20 prefactors of desorption were 1.5 decades off, mostly too high, which only just passes, but is no better than guessing one value for all. The 16 free-energy barriers to a first reaction on metals were 26% off, mostly too low, which misses (rev-vdW-DF2 was 26% off, mostly too low, and misses). The 14 free-energy barriers to a layer's decomposition on metals were 51% off, mostly too high, which misses, and is no better than guessing one value for all (rev-vdW-DF2 was 50% off, and misses). The worst was four times too high, in a perfect layer that left its fragments no free site, and 3 more layers gave no value. The 10 chances that a precursor reacts at a collision were 4.2 decades off, too high in 8, which misses, and is no better than guessing one value for all (rev-vdW-DF2 was 4.0 decades off, too high in 8, and misses). About half of those references are our estimates from the dose that saturates a face, whereas the calculation is for its best site. The 12 chances that H₂ or CH₄ reacts at a collision with a metal were 1.6 decades off, too high in 12, which passes (rev-vdW-DF2 was 1.0 decades off, too high in 10, and passes). The 43 full layers' densities were 27% off, which misses. On metals the outcome was right for 42 of 43 molecules that react on heating, and 18 of 27 that leave whole, which misses. Another 5 of its slowest cases hadn't ended. No rate was checked for a precursor of Mo, Ru or Hf, on a native oxide, or for any precursor on a layer. The SiO₂ slab isn't in its lowest form. The values here count from the slab as it was prepared, unless they say otherwise.", "definitions": "Energies are electronic ones, in eV, with no zero-point term. A binding energy, a top and a reaction energy count from the surface and the molecule apart, and are negative where they lie lower. A reaction's top is its highest saddle, or what stands in for one, and its products may lie higher still. Its barrier is that top above the whole molecule's bound state, as it's given. No barrier was searched between that state and the gas or a path's start, so the desorption barrier is taken as the binding's size. A reaction's values are those of the site where its path was followed, and its product may lie lower at another. A table of the fastest reaction's rates takes each method's own fastest at each temperature. A star marks what is bound to the surface, and ·H a molecule or ligand that has taken up a hydrogen.", "rates": {"about": "Rates are by transition-state theory, from each named method's energies on r²SCAN+rVV10's structures, with a value for each temperature. The spread is the range of the methods' logarithms. rev-vdW-DF2 and optB88-vdW are close kin, so their agreement shows little. Gases are ideal, with their translation, rigid rotation, symmetry number and spin. Calculated vibrations are r²SCAN+rVV10's harmonic ones, of the whole molecule and of the surface's light atoms that it engages. A small imaginary one counts as real, and any under 50 cm⁻¹ is raised to that. Estimated vibrations come from a rule of ours, which turns a gas's rigid motions into soft vibrations and is fitted to calculated ones, so their prefactors are only typical ones. On 919 calculated states, most of them outside that fit, it misses the free energy's thermal part by 12% on average (about 13-fold in a rate at 280 °C), and by far more with bulky ligands, so it's shifted to match a like calculated state where there is one. Every site is taken to cover 0.2 nm², to match the calculated one, to ignore its neighbours and to trap each molecule that strikes it while it's empty. Desorption follows from that by detailed balance. “At once” marks a constant over kT/h, about 10¹³ s⁻¹, where this theory fails and no spread is given. A reaction's rate is how fast an unreacted site is converted for good, if that were its only reaction. A product can fall back until its by-product leaves, or until a further step uses it up, which is assumed to take a second. Only the time that a site spends unreacted is counted, so a rate can exceed that step's. The rate includes the wait for a molecule, so it can't exceed the collisions, and methods that all reach that limit may still differ on the barrier. Tunnelling, other conformers and a weakly bound molecule's free gliding are left out, so the spread isn't the whole error. These are single steps on an ideal face, and not rates of growth.", "celsius": [150, 250, 350], "pressures_Pa": {"precursor": 10}}, "surfaces": {"oxidised Cu": {"is": "Cu₂O(100) with 5.6 bridging OH per nm² (a model of copper's native oxide)", "note": "A real native oxide is disordered, can have Cu(II) at its top, and has the metal beneath it. This slab has none of those, and no Cu that lacks a bond.", "slab's_band_edges_from_the_vacuum_eV": {"r²SCAN+rVV10": {"highest_filled": -4.16, "lowest_empty": -3.0}, "HSE06-D3(BJ)": {"highest_filled": -4.9, "lowest_empty": -2.51}}}, "SiO₂": {"is": "amorphous SiO₂ with 4.1 OH per nm²", "note": "This is one patch of 1.5 nm² of one glass, whose sites differ from each other and from other patches'. It has strained small rings, and hollows about 5 Å deep.", "its_form_here": "These are the values of another form of the surface, 0.02 eV below the prepared one in r²SCAN+rVV10, to which it relaxed once a molecule was taken off.", "slab's_band_edges_from_the_vacuum_eV": {"r²SCAN+rVV10": {"highest_filled": -7.93, "lowest_empty": -1.73}, "HSE06-D3(BJ)": {"highest_filled": -8.87, "lowest_empty": -1.54}}}}, "precursor_on_the_clean_surfaces": {"oxidised Cu": {"cell": "1.43 nm², 120 atoms before the gas, 1×1 k-points and 540 eV", "whole_molecule": {"held_by": "2 hydrogen bonds between its O and the face's H", "shortest_distances_Å": {"its O to the face's H": 2.03}, "bader_charge_of_the_bound_molecule_e": 0.01, "binding_energy_eV": {"r²SCAN+rVV10": -1.23, "rev-vdW-DF2": -0.93, "optB88-vdW": -1.24, "HSE06-D3(BJ)": -1.33, "spread": "0.40 eV (33%)"}, "vibrations": "calculated", "desorption": {"log10_prefactor_per_second_at_250_C": 19.6, "log10_rate_constant_per_second": {"r²SCAN+rVV10": [6.2, 8.7, 10.5], "rev-vdW-DF2": [9.6, 11.6, 12.8], "optB88-vdW": [6.0, 8.6, 10.4], "HSE06-D3(BJ)": [4.9, 7.7, 9.6], "spread": [4.7, 3.9, 3.2]}}}, "fastest_reaction_by_r²SCAN+rVV10_at_250_C": {"equation": "O–H* + Hf(MeCp)₂Me(OMe) → O–Hf(MeCp)₂Me* + MeOH", "sort": "exchange of its OMe with the face's O–H", "lengths_at_its_top_Å": {"O–H, parting": 1.24, "H–O, forming": 1.17, "Hf–O, forming": 2.28}, "barrier_eV": {"r²SCAN+rVV10": 0.58, "rev-vdW-DF2": 0.7, "optB88-vdW": 0.7, "HSE06-D3(BJ)": 0.69, "spread": "0.12 eV (21%)"}, "top_eV": {"r²SCAN+rVV10": -0.64, "rev-vdW-DF2": -0.23, "optB88-vdW": -0.53, "HSE06-D3(BJ)": -0.64, "spread": "0.41 eV (64%)"}, "reaction_energy_with_the_by_product_in_the_gas_eV": {"r²SCAN+rVV10": -0.63, "rev-vdW-DF2": -0.22, "optB88-vdW": -0.45, "HSE06-D3(BJ)": -0.68, "spread": "0.46 eV (73%)"}, "desorption_barrier_of_the_by_product_eV": {"r²SCAN+rVV10": 0.36, "rev-vdW-DF2": 0.28, "optB88-vdW": 0.38, "HSE06-D3(BJ)": 0.25, "spread": "0.13 eV (36%)"}, "vibrations": "calculated", "log10_prefactor_per_second_at_250_C": 11.3}, "log10_rate_of_the_fastest_reaction_per_site_per_second": {"r²SCAN+rVV10": [3.3, 1.9, 0.9], "rev-vdW-DF2": [-1.5, -2.1, -2.4], "optB88-vdW": [2.1, 0.8, 0.0], "HSE06-D3(BJ)": [3.3, 1.9, 0.9], "spread": [4.8, 4.0, 3.3]}, "other_reactions": [{"equation": "O–H* + Hf(MeCp)₂Me(OMe) → O–Hf(MeCp)₂(OMe)* + CH₄", "r²SCAN+rVV10": {"top_eV": -0.37, "reaction_energy_with_the_by_product_in_the_gas_eV": -2.48}}, {"equation": "Hf(MeCp)₂Me(OMe) → Hf(MeCp)₂(OMe)* + Me*", "r²SCAN+rVV10": {"top_eV": -0.14, "reaction_energy_eV": -1.49}}]}, "SiO₂": {"cell": "1.45 nm², 101 atoms before the gas, 1×1 k-points and 540 eV", "whole_molecule": {"held_by": "1 hydrogen bond between its O and the face's H", "shortest_distances_Å": {"its O to the face's H": 1.56}, "its_most_stretched_bond": "Hf–O, by 4%", "bader_charge_of_the_bound_molecule_e": 0.09, "binding_energy_eV": {"r²SCAN+rVV10": -1.55, "rev-vdW-DF2": -1.45, "optB88-vdW": -1.84, "HSE06-D3(BJ)": -1.7, "ωB97M-V": -1.61, "spread": "0.39 eV (25%)"}, "vibrations": "calculated", "desorption": {"log10_prefactor_per_second_at_250_C": 20.0, "log10_rate_constant_per_second": {"r²SCAN+rVV10": [2.6, 6.0, 8.2], "rev-vdW-DF2": [3.8, 6.9, 9.0], "optB88-vdW": [-0.9, 3.1, 5.8], "HSE06-D3(BJ)": [0.8, 4.5, 6.9], "ωB97M-V": [1.9, 5.4, 7.7], "spread": [4.7, 3.8, 3.2]}}}, "fastest_reaction_by_r²SCAN+rVV10_at_250_C": {"equation": "O–H* + Hf(MeCp)₂Me(OMe) → O–Hf(MeCp)₂(OMe)* + CH₄", "doubts": ["Some of these results are doubtful; see the notes after them."], "sort": "exchange of its Me with the face's O–H", "lengths_at_its_top_Å": {"O–H, parting": 1.29, "Hf–C, parting": 2.41, "H–C, forming": 1.38, "Hf–O, forming": 3.57}, "barrier_eV": {"r²SCAN+rVV10": 0.81, "rev-vdW-DF2": 0.73, "optB88-vdW": 0.78, "HSE06-D3(BJ)": 0.91, "ωB97M-V": 1.0, "spread": "0.27 eV (33%)"}, "top_eV": {"r²SCAN+rVV10": -0.73, "rev-vdW-DF2": -0.72, "optB88-vdW": -1.06, "HSE06-D3(BJ)": -0.8, "ωB97M-V": -0.61, "spread": "0.45 eV (62%)"}, "reaction_energy_with_the_by_product_in_the_gas_eV": {"r²SCAN+rVV10": -2.88, "rev-vdW-DF2": -2.74, "optB88-vdW": -3.15, "HSE06-D3(BJ)": -2.94, "ωB97M-V": -2.95, "spread": "0.41 eV (14%)"}, "desorption_barrier_of_the_by_product_eV": "The products lie under 0.1 eV higher apart than where the path ended, which may be a strained state.", "vibrations": "calculated and estimated", "log10_prefactor_per_second_at_250_C": 12.4, "notes_on_the_results": {"doubts": ["Another proposed path, which might be lower, came to nothing in DFT."]}}, "log10_rate_of_the_fastest_reaction_per_site_per_second": {"r²SCAN+rVV10": [3.4, 3.3, 2.2], "rev-vdW-DF2": [3.9, 3.1, 2.1], "optB88-vdW": [3.7, 4.1, 4.0], "HSE06-D3(BJ)": [2.4, 3.6, 2.7], "ωB97M-V": [2.5, 2.9, 1.7], "spread": [1.5, 1.2, 2.3]}, "other_reactions": [{"equation": "O–H* + Hf(MeCp)₂Me(OMe) → O–Hf(MeCp)₂Me* + MeOH", "r²SCAN+rVV10": {"top_eV": -0.81, "reaction_energy_with_the_by_product_in_the_gas_eV": -1.07}}]}}, "comparison": {"about": "These are calculated steps on ideal slabs, and no forecast of whether or where a film grows, even where the methods agree. A rule that we built on such steps called 22 of 50 published cases of selective deposition rightly (44%), where always saying “no selectivity” gets 25. What follows comes from the same states as the rates above. The precursor's uptake is how often an empty site gains it for at least a second. Where the bound molecule stays that long, every collision is assumed to count, less any that a calculated saddle before that state turns back. Otherwise it's the collisions times the chance of its likeliest reaction that leaves its central atom there. It has a range where a product can fall back or carry that atom off, or where the whole molecule, if it ignored its neighbours, would fill most sites but leaves within a second, as the further step that uses that state up takes a second or no time. Where r²SCAN+rVV10 has a by-product leave within that second, its calculated exit is the further step, and gives no range.", "log10_of_the_precursor's_uptake_on_oxidised Cu_over_that_on_SiO₂": {"r²SCAN+rVV10": [-0.7, -1.4, -1.3], "rev-vdW-DF2": [-5.5, -5.2, -4.5], "optB88-vdW": [-2.0, -3.2, -4.0], "HSE06-D3(BJ)": [-0.8, -1.8, -1.8], "spread": [4.8, 3.8, 3.2]}, "at_250_C": "By r²SCAN+rVV10, on oxidised Cu the precursor is taken up by reacting (O–H* + Hf(MeCp)₂Me(OMe) → O–Hf(MeCp)₂Me* + MeOH), at about 10^2 s⁻¹. On SiO₂ the precursor is taken up by reacting (O–H* + Hf(MeCp)₂Me(OMe) → O–Hf(MeCp)₂(OMe)* + CH₄), at about 10^3 s⁻¹. Its calculated uptake is at least tenfold faster on SiO₂ by all 4 methods. It's over 1 s⁻¹ on both by r²SCAN+rVV10, optB88-vdW and HSE06-D3(BJ)."}, "run_times": {"about": "Measured hours of all the calculations that this pair draws on, most of which other records share. A card is a GPU.", "programs": ["dft", "dft", "PET-MAD-S 1.6.0", "simple-dftd3 1.7"], "r²SCAN+rVV10": {"core_hours": 564.52}, "rev-vdW-DF2": {"core_hours": 14.47}, "optB88-vdW": {"core_hours": 8.52}, "HSE06-D3(BJ)": {"core_hours": 59.78, "card_hours": 0.06}, "ωB97M-V": {"core_hours": 0.22, "card_hours": 0.12}, "searches, and other runs": {"core_hours": 168.82, "card_hours": 0.15}}}